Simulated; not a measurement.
{"formula": "Ba6Pt3Bi", "space_group": "P2_1/m", "property": "electric field gradients and quadrupole couplings", "method": {"name": "r²SCAN", "program": "dft", "known_error": "These runs use's own PAW data, which differ from the ground state's."}, "notes": ["Spin–orbit coupling is left out, which can move the gradients at and beside Pt and Bi. In our tests it moved some heavy elements' by next to nothing, and Bi's in Bi₂Se₃ by over half."], "caution": "Some of these results are doubtful; see the notes after them.", "structure": {"cell": {"a": 12.916, "b": 4.762, "c": 13.345, "beta": 108.14}, "sites": [["Ba", "2e", 0.0319, 0.25, 0.3944], ["Ba", "2e", 0.1044, 0.25, 0.9424], ["Ba", "2e", 0.3691, 0.25, 0.5384], ["Ba", "2e", 0.5782, 0.25, 0.9117], ["Ba", "2e", 0.7109, 0.25, 0.241], ["Ba", "2e", 0.7822, 0.25, 0.7371], ["Pt", "2e", 0.048, 0.25, 0.164], ["Pt", "2e", 0.3407, 0.25, 0.9152], ["Pt", "2e", 0.8166, 0.25, 0.5018], ["Bi", "2e", 0.4468, 0.25, 0.2991]], "relaxed_in": "r²SCAN", "starting_structure": "a calculated one from the Alexandria database"}, "values": {"sites": {"Ba1": {"Vzz_1e21_V_per_m2": -1.93, "asymmetry": 0.94, "isotope": "137Ba", "quadrupole_coupling_size_MHz": 11.0, "highest_NQR_line_MHz": 6.26}, "Ba2": {"Vzz_1e21_V_per_m2": -2.44, "asymmetry": 0.79, "isotope": "137Ba", "quadrupole_coupling_size_MHz": 13.9, "highest_NQR_line_MHz": 7.65}, "Ba3": {"Vzz_1e21_V_per_m2": 7.12, "asymmetry": 0.37, "isotope": "137Ba", "quadrupole_coupling_size_MHz": 40.6, "highest_NQR_line_MHz": 20.8}, "Ba4": {"Vzz_1e21_V_per_m2": 11.1, "asymmetry": 0.24, "isotope": "137Ba", "quadrupole_coupling_size_MHz": 63.5, "highest_NQR_line_MHz": 32.0}, "Ba5": {"Vzz_1e21_V_per_m2": -2.75, "asymmetry": 0.77, "isotope": "137Ba", "quadrupole_coupling_size_MHz": 15.7, "highest_NQR_line_MHz": 8.59}, "Ba6": {"Vzz_1e21_V_per_m2": 9.3, "asymmetry": 0.12, "isotope": "137Ba", "quadrupole_coupling_size_MHz": 53.1, "highest_NQR_line_MHz": 26.6}, "Pt1": {"Vzz_1e21_V_per_m2": -9.94, "asymmetry": 0.38}, "Pt2": {"Vzz_1e21_V_per_m2": -5.62, "asymmetry": 0.77}, "Pt3": {"Vzz_1e21_V_per_m2": -11.9, "asymmetry": 0.54}, "Bi": {"Vzz_1e21_V_per_m2": -14.5, "asymmetry": 0.53, "Vzz_axis": "along b", "isotope": "209Bi", "quadrupole_coupling_size_MHz": 148, "highest_NQR_line_MHz": 24.2}}}, "ground_state": {"method": "r²SCAN", "program": "dft", "energy_above_hull_meV_per_atom": 37, "magnetic_order": "none"}, "notes_on_the_results": {"notes": ["The gradients are for atoms at rest. Vzz is the tensor's principal value of largest size. A coupling is the size of eQVzz/h, for the isotope's tabulated quadrupole moment Q (Stone, IAEA, INDC(NDS)-0833, 2021, and for Bi arXiv:2503.19488). A site's number counts its element's sites in the structure's order.", "By Löwdin's projections in the DFT code, Bi's p orbital along the axis of Vzz holds 1.31 electrons, and the two across it 1.28 each on average. These counts move charge from anions to cations, so they compare only between sites with like neighbours, and to about 0.03 electron. In our tests an imbalance of under 0.2 electron followed the gradient poorly.", "The gradient at Pt1, Pt2 and Pt3 is what is left of large parts that cancel.", "At Ba1, Ba2, Ba3, Ba4, Ba5, Ba6, Pt1, Pt2 and Pt3, a coarser mesh of k-points may change the gradient by up to a quarter, or by 0.04 × 10²¹ V/m² where it is small.", "We haven't compared a gradient at Pt1, Pt2 and Pt3 with measurement, so the known error doesn't cover it.", "Where the asymmetry is near 1, Vzz's sign and axis say little."]}, "run_times": {"this_property": ["r²SCAN single point with electric field gradients (20 atoms, 240 k-points): 32 s on 16 vCPUs (AMD EPYC).", "r²SCAN single point with electric field gradients on a coarser k-mesh as a check (20 atoms, 120 k-points): 2.3 min on 4 vCPUs (Intel Xeon).", "r²SCAN single point (20 atoms, 120 k-points): 37 s on 16 vCPUs (AMD EPYC).", "Together these used 28 vCPU-minutes."]}}